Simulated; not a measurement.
{"material": "amorphous Si₈₅Al₁₅ oxynitride with 30% N", "family": "silicate, aluminate and oxynitride glasses", "design": {"Al": 15, "Mg": 0, "Sr": 0, "La": 0, "Y": 0, "Sc": 0, "Ta": 0, "Ti": 0, "nitrogen": 30}, "nominal_atomic_percent": {"Si": 31.79, "Al": 5.61, "O": 43.82, "N": 18.78}, "method": "A learned potential (a NEP fitted to r²SCAN) cooled 16 melts of about 401 atoms from 4140 K at 7 K/ps in LAMMPS. Anions were kept from pairing in the melts, and any percentage of N in the name is of the anions. The densities and neighbours are the potential's, at 300 K, over the 16 that stayed amorphous. The mean coordination counts the anions around a cation, which lie within 2.4 Å of Al and 2.1 Å of Si, or 0.1 Å more for nitrogen. The neighbours are counted in the same way. The rest are means over small cells, which the potential quenched faster. r²SCAN in the DFT code relaxed the atoms without spin, in a cell whose volume the potential had set, and HSE06 was run on the result. A gap lies between a cell's highest filled and lowest empty levels at Γ, so tail and defect states count. The formation energy is from the elements' crystals and O₂ and N₂ molecules, with no correction. The quench is many orders of magnitude faster than any real melt's, and the glass has no hydrogen or pores, so a deposited film may be denser or lighter. This composition may crystallise, unmix or lose nitrogen when it is really melted.", "check_against_measurements": {"summary": "This method's density was compared with 56 measurements on bulk silicate, aluminate and oxynitride glasses, of which 23 were new after the potential's last refit. It was 4% low on average and 11% low at worst, in the only glass with Ta, and a change between two glasses was off by 3.7% (root mean square). Only one glass had Ti, and every one with nitrogen also had Mg, Sr, Sc, Y or La. The number density is the same quantity over the known mean mass, so it has the same errors. No deposited film was compared, and nor was any gap, formation energy or coordination number.", "properties": {"density": {"bar": "met", "least_change_taken_as_resolved": "8%"}, "number density": {"bar": "met", "least_change_taken_as_resolved": "8%"}}}, "density_g_per_cm3": {"mean": 2.59, "standard_error": 0.008}, "atoms_per_nm3": {"mean": 77.665, "standard_error": 0.237}, "mean_coordination": {"mean": 4.012, "standard_error": 0.005}, "formation_energy_ev_per_atom": {"mean": -2.285, "standard_error": 0.017}, "r2scan_gap_ev": {"mean": 3.936, "standard_error": 0.204}, "hse06_gap_ev": {"mean": 4.903, "standard_error": 0.206}, "each_glass_density_g_per_cm3": [2.615, 2.632, 2.592, 2.564, 2.602, 2.602, 2.526, 2.643, 2.557, 2.593, 2.548, 2.598, 2.595, 2.595, 2.56, 2.618], "neighbours": {"Al": {"O": {"number": 2.797, "distance_angstrom": 1.816}, "N": {"number": 1.317, "distance_angstrom": 1.898}}, "Si": {"O": {"number": 2.434, "distance_angstrom": 1.638}, "N": {"number": 1.56, "distance_angstrom": 1.736}}}, "small_cells": {"asked": 6, "relaxed": 6, "with_hse06": 6, "whose_relaxation_ended_early": 0, "with_crystalline_order": 0}, "run_times": ["a learned potential's quench at 7 K/ps in LAMMPS, 4 melts to a run, 4 runs (396 to 401 atoms): 4,675 to 6,516 s each on 4 vCPUs (AMD EPYC).", "a learned potential's quench of 6 small cells in LAMMPS (80 atoms): 333 s on 4 vCPUs (AMD EPYC).", "r²SCAN relaxation, 6 runs (78 to 83 atoms): 15 to 70 s each on 16 vCPUs (AMD EPYC, Intel Xeon).", "r²SCAN single point, 6 runs (78 to 83 atoms): 7 to 10 s each on 16 vCPUs (AMD EPYC).", "HSE06 single point, 6 runs (78 to 83 atoms): 11 to 20 s each on 16 vCPUs (AMD EPYC)."]}